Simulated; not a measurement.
{"formula": "RuSbS", "space_group": "P2_1/c", "property": "point defect", "of": {"defect": "S vacancy"}, "method": {"name": "HSE06 supercell at one k-point, with the atoms held where r²SCAN left them after a search in PBEsol, and corrected for its size", "program": "VASP 6.6.1, with our DFT code for the band gap and the permittivities, and pydefect 0.10.1 for the correction", "known_error": "Seven anion vacancies' levels were 0.5 eV from measured ones on average."}, "notes": ["Charges from +2 to −2 were calculated, in a supercell of 72 atoms whose images lie 11.7 Å apart. There, at one mean-value k-point, away from Γ, VASP relaxed twelve defect structures with PBEsol, and then, with r²SCAN, the best at each charge that the defect held. A relaxation stops, often at its first step in the second functional, once it is predicted to gain under 4 meV more in the first or 8 meV in the second, and that gain is counted. One that runs out of steps may have up to 50 meV left. The size correction (after Kumagai and Oba) uses a static permittivity of 26 to 28 by axis.", "VASP then ran HSE06 on four of the defect's structures and on the perfect cell, with the atoms held. Those are the states that were stable in r²SCAN or might become so, and the hybrid hasn't tested any other charge. The valence-band top is the perfect cell's highest level, moved by r²SCAN's step from its k-point to the true top, and the gap of 1.5 eV is HSE06's by our DFT code. These values leave out spin–orbit coupling, which hardly changes the ground state's gap."], "caution": "Some of these results are doubtful; see the notes after them.", "structure": {"cell": {"a": 6.221, "b": 6.158, "c": 6.232, "beta": 111.59}, "sites": [["Ru", "4e", 0.204, 0.0124, 0.1974], ["Sb", "4e", 0.3506, 0.6287, 0.1291], ["S", "4e", 0.1471, 0.1321, 0.8204]], "relaxed_in": "r²SCAN", "starting_structure": "a calculated one from the Materials Project"}, "values": {"host_band_gap_eV": 1.54, "stable_charges": null, "transition_levels": [{"charges": "+1/-1", "above_valence_band_eV": null, "below_conduction_band_eV": null}, {"charges": "-1/-2", "above_valence_band_eV": 0.79, "below_conduction_band_eV": 0.75}]}, "ground_state": {"method": "r²SCAN", "program": "our DFT code", "energy_above_hull_meV_per_atom": 0, "magnetic_order": "none"}, "repeats": [{"of": "the study of a defect in HSE06", "report": ["Where the record gives no value, any figure that this repeat has for it isn't a value either.", "Our DFT code repeated one HSE06 run for each charge that counts, on the structure that was picked from VASP's runs, with its own PAW files. Counting from the valence-band top, it has (+1/−1) at 0.44 eV (0.46 eV); (−1/−2) at 0.79 eV (0.79 eV). VASP's values are in brackets. The gap, the step from the supercell's k-point to the true valence-band top and the permittivity weren't repeated. Our DFT code's orbitals weren't examined, so VASP's runs decide which states count."], "run_times": {"this_calculation": ["Our DFT code, HSE06 single point, 5 runs (1 k-point): from 84 s (71 atoms, charged cell) to 6.0 min (71 atoms, spin-polarised, charged cell) on 16 vCPUs, summing to 17 min.", "pydefect, finite-size charge corrections, 3 runs: 2 to 3 s each on 4 vCPUs (AMD EPYC), summing to 7 s.", "Our DFT code, r²SCAN single point with band energies (12 atoms, 96 k-points, bands at 26 k-points): 31 s on 4 vCPUs (Intel Xeon).", "Together these used 4.5 vCPU-hours."]}}], "notes_on_the_results": {"notes": ["At a charge of 0 it was run only without spin, between two states that have spin. So a lower state there may have been missed, and the level that skips it isn't settled.", "As the Fermi level rises through the gap, the defect's charge seems to go from +1 to −1, then −2. (+1/−1) isn't settled, and came out 0.46 eV above the valence-band top and 1.08 eV below the conduction-band bottom. It takes more than one electron at once (negative U), and there the charge 0 lies 0.20 eV higher. (−1/−2) lies 0.79 eV above the valence-band top and 0.75 eV below the conduction-band bottom.", "Counting from the valence-band top, the study from r²SCAN's energies, in the same gap, has (0/−1) at 0.52 eV; (−1/−2) at 0.89 eV.", "At a charge of −1, with one unpaired electron and 76% of the atoms' spin on two Ru, its 3 nearest Ru (at first 2.32 to 2.39 Å away) move about 0.05 Å outwards, and its nearest Sb (at first 2.59 Å away) moves about 0.45 Å inwards. At a charge of +1, with one unpaired electron and 74% of the atoms' spin on two Ru, its 3 nearest Ru (at first 2.32 to 2.39 Å away) move about 0.1 Å outwards, and its nearest Sb (at first 2.59 Å away) moves about 0.15 Å outwards. At a charge of −2, its 3 nearest Ru (at first 2.32 to 2.39 Å away) move about 0.15 Å outwards, and its nearest Sb (at first 2.59 Å away) moves about 0.5 Å inwards.", "The remaining notes are on the crystal's structure and ground state.", "Without spin–orbit coupling, a narrow gap in r²SCAN of a compound of Sb, Te, Hg or Tl can be too wide as well as too narrow."]}, "run_times": {"this_property": ["Our DFT code, r²SCAN single point (12 atoms, 40 k-points): 8 s on 4 vCPUs (Intel Xeon).", "Our DFT code, HSE06 single point with band energies (12 atoms, 72 k-points, bands at 6 k-points): 2.6 min on 16 vCPUs (Intel Xeon).", "Our DFT code, r²SCAN single point with band energies (12 atoms, 96 k-points, bands at 4 k-points): 9 s on 4 vCPUs (Intel Xeon).", "Our DFT code, r²SCAN DFPT Γ-point phonons, permittivity and Born charges with their ground state (12 atoms, 5×5×5 k-mesh, further k-points of its own for the field's response): 84 s on 16 vCPUs (AMD EPYC).", "pydefect, finite-size charge corrections, 16 runs: 1 to 3 s each on 4 vCPUs, summing to 39 s.", "Its runs, timed or not, include those on the perfect crystal, and the semilocal search for the defect's structures."]}}